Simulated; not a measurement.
{"formula": "LiCa2Pt4Ge3", "space_group": "P-4m2", "property": "optical response and colour of a metal", "method": {"name": "r²SCAN", "program": "dft", "known_error": "In our tests on 21 metals, its reflectance near 633 nm missed the measured one by 4 percentage points in the median, but by 19 to 28 in copper, TiN and AuAl₂, and in an earlier test by 38 in VN."}, "notes": ["The spectrum is that of independent particles, without local fields or spin–orbit coupling. The free electrons' damping isn't calculated, but taken as 0.1 eV. The transitions between bands are smeared by 0.1 eV, and their lifetimes, which would smooth peaks and dips, are left out.", "A reflectance is a flat surface's at normal incidence, and the colour is that of its mirror reflection in daylight. They and ε are means over polarisations. The film is free-standing and has that mean ε, and the sunlight is AM1.5G. The sphere is far smaller than the wavelength, and a value for a range is a mean over photon energy. The dip is the lowest clear local minimum from 390 to 750 nm, and its place is only rough.", "The lowest plasmon is taken as the first energy at which ε₁ rises through zero with an ε₂ under 2, or under 5 if that zero is sharp. The strongest peak of energy loss can lie far higher. Over 8 eV ε₁ often grazes zero, so the plasmon can be many eV wide, and another zero could have counted. Its energy hasn't been tested against measurement."], "structure": {"cell": {"a": 4.152, "c": 10.604}, "sites": [["Li", "1a", 0, 0, 0], ["Ca", "2g", 0, 0.5, 0.2464], ["Pt", "1c", 0.5, 0.5, 0.5], ["Pt", "1d", 0, 0, 0.5], ["Pt", "2g", 0, 0.5, 0.8643], ["Ge", "1b", 0.5, 0.5, 0], ["Ge", "2g", 0, 0.5, 0.6351]], "relaxed_in": "r²SCAN", "starting_structure": "a calculated one from the Alexandria database"}, "values": {"unscreened_plasma_energy_of_free_electrons_eV": 4.15, "least_unscreened_plasma_energy_over_polarisations_eV": 3.54, "polarisation_of_plasmon_and_onset": "across c", "lowest_plasmon_eV": 14.91, "interband_onset_eV": null, "reflectance_percent": {"450 nm": 43, "550 nm": 52, "633 nm": 56, "650 nm": 57}, "permittivity_at_633_nm": {"ε1": -6.8, "ε2": 12}, "dip_in_reflectance": {"wavelength_nm": 400, "reflectance_percent": 36}, "interband_ε2": {"0.5 eV": 52, "0.75 eV": 44, "1 eV": 27, "1.25 eV": 28, "1.5 eV": 24, "2 eV": 11, "3 eV": 8.5, "5 eV": 6.3}, "plasmonic_quality_−ε1/ε2_at_633_nm": 0.58, "colour_CIELAB": {"L*": 77, "a*": -1, "b*": 9, "C*": 9}, "sunlight_absorbed_by_an_opaque_piece_percent": 41, "daylight_through_a_10_nm_film_percent": 41, "width_of_hyperbolic_range_eV": 0.0, "absorption_of_a_small_sphere_in_water_um2_per_um3": {"400 to 700 nm": 25, "700 to 1350 nm": 6.8}, "mean_interband_ε2_from_800_to_2500_nm": 33}, "ground_state": {"method": "r²SCAN", "program": "dft", "energy_above_hull_meV_per_atom": 0, "magnetic_order": "none"}, "notes_on_the_results": {"notes": ["The free electrons' plasma energy is 4.15 eV (4.4 across c and 3.5 along c). The plasmon is given for light polarised across c, where the crystal conducts best. That polarisation's ε₁ first rises through zero at 2.09 eV, but with an ε₂ of 9.4 that is too damped to count as a plasmon. The lowest zero that is sharp, or has little loss, is the plasmon at 14.91 eV. By axis, the lowest plasmons are: none under 8 eV (a zero at 2.09 eV is too damped) across c and 3.05 eV (a zero at 1.20 eV is too damped) along c.", "Up to 8 eV, the mean ε₂ of the transitions between bands has a local peak of 9.5 at 3.4 eV. For light polarised across c, the ε₂ of the transitions between bands is already over 1 at 0.3 eV, the lowest energy that is looked at, so no onset is given. A clear window, in which it stays under 1 just above the plasmon, is looked for only where the plasmon lies under 5 eV.", "At 633 nm, by axis, ε is −1.4 + 11i across c and −18 + 14i along c. Depending on the polarisation, it reflects 46% across c and 77% along c, a contrast of 30 points by the unrounded values.", "Between 0.5 and 5 eV, a small sphere of it in water absorbs with its most prominent peak at 2.84 eV, where its cross-section for each volume is 40 μm² per μm³ and ε is −3.1 + 3.9i for the polarisation that absorbs most. By 5 eV that cross-section has risen further, to 65. The sphere's plasmon needs ε₁ near −3.5 and a small ε₂.", "From 5.23 eV to 7.25 eV, ε₁ is negative for one polarisation and positive for another, and that is the widest of several such stretches. But to count as hyperbolic it has to be larger in size than ε₂ in both, and no such range is 0.05 eV wide. Within that stretch it comes nearest at 5.80 eV, where ε is 1.0 + 4.9i across c and −1.5 + 6.1i along c."]}, "run_times": {"this_property": ["r²SCAN single point with independent-particle optics (10 atoms, 324 k-points, 162-point k-mesh for the optics, 156 bands, k·p interpolation between the k-points): 3.1 min on 4 vCPUs (Intel Xeon)."]}}